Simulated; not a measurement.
{"series": "added HF (2/3 for each (1×1) cell), on H-ended (110) faces of the class: group IV", "what_changes": "the material, and with it the slab's cell and thickness", "about": "These values are gathered from the members' own records, and the series may have further members that aren't given here. A pair of members is compared in the methods that have both. The methods disagree on it if two put it in opposite orders, each by more than any stated margin, and it's otherwise too close to tell if one is within that margin. Signs are counted likewise. A percentage is null where the mean size is within the margin. Agreement between methods doesn't show that they're right.", "quantities": [{"quantity": "the mean energy of HF(g) → HF(surface, split or whole), in eV", "methods_and_checks": ["r²SCAN+rVV10, on the lowest structures that a search on learned potentials and DFT's relaxations found. A mean or a change counts from the starting surface. RPBE, rev-vdW-DF2 and HSE06 are single points on the r²SCAN+rVV10 structures and lattice, and of those only rev-vdW-DF2 has dispersion. The cell keeps the untreated lattice, so a modified layer can be strained. Energies have no zero-point, thermal or spin–orbit terms, and none is a barrier. Against measurements, r²SCAN+rVV10 overbound atoms on metals by a mean 12% of their bonds (28% for halogens), where RPBE erred by 5%, and its shifts of levels were off by 38%. Both missed our marks. No binding energy was checked on a semiconductor."], "members": [{"member": "Ge(110), with one H on each top Ge atom, at 2.9 per nm²", "note": "Back bonds broken in the cell: 1. Added atoms that lie beneath a neighbour, other than H on N, O or a halogen: 0. Atoms other than H, N, O, S and halogens that lie over 1.2 Å from the starting places that they best match: 1 Ge (up to 1.3 Å). Still whole: 3 of the 4 HF. A whole HF that only dispersion holds didn't count, and might be lower.", "r²SCAN+rVV10": -0.34, "RPBE": -0.12, "rev-vdW-DF2": -0.31, "HSE06": -0.21}, {"member": "Si(110), with one H on each top Si atom, at 3.2 per nm²", "note": "Back bonds broken in the cell: 4. Added atoms that lie beneath a neighbour: 0. Atoms other than H, N, O, S and halogens that lie over 1.2 Å from the starting places that they best match: 2 Si (up to 3.9 Å; 2 lifted by over 1.5 Å, and at most 2.1). Still whole: 0 of the 4 HF.", "r²SCAN+rVV10": -1.07, "RPBE": -0.67, "rev-vdW-DF2": -0.96, "HSE06": -0.85}], "agreement": {"margin": 0.03, "all methods": {"on_each_member's_sign": {"agree": 2, "disagree": 0}, "on_each_pair's_order": {"agree": 1, "disagree": 0}}, "RPBE against r²SCAN+rVV10": {"on_each_member's_sign": {"agree": 2, "disagree": 0}, "on_each_pair's_order": {"agree": 1, "disagree": 0}, "mean_difference": 0.31, "mean_absolute_difference_as_percent_of_the_mean_size": 44.0, "mean_absolute_difference_in_changes_between_members_as_percent_of_their_mean_size": 24.7}, "rev-vdW-DF2 against r²SCAN+rVV10": {"on_each_member's_sign": {"agree": 2, "disagree": 0}, "on_each_pair's_order": {"agree": 1, "disagree": 0}, "mean_difference": 0.07, "mean_absolute_difference_as_percent_of_the_mean_size": 9.9, "mean_absolute_difference_in_changes_between_members_as_percent_of_their_mean_size": 11.0}, "HSE06 against r²SCAN+rVV10": {"on_each_member's_sign": {"agree": 2, "disagree": 0}, "on_each_pair's_order": {"agree": 1, "disagree": 0}, "mean_difference": 0.175, "mean_absolute_difference_as_percent_of_the_mean_size": 24.8, "mean_absolute_difference_in_changes_between_members_as_percent_of_their_mean_size": 12.3}}}, {"quantity": "the rise of the vacuum level over the slab's inside, in eV", "methods_and_checks": ["r²SCAN+rVV10, on the lowest structures that a search on learned potentials and DFT's relaxations found. A mean or a change counts from the starting surface. RPBE, rev-vdW-DF2 and HSE06 are single points on the r²SCAN+rVV10 structures and lattice, and of those only rev-vdW-DF2 has dispersion. The cell keeps the untreated lattice, so a modified layer can be strained. Energies have no zero-point, thermal or spin–orbit terms, and none is a barrier. Against measurements, r²SCAN+rVV10 overbound atoms on metals by a mean 12% of their bonds (28% for halogens), where RPBE erred by 5%, and its shifts of levels were off by 38%. Both missed our marks. No binding energy was checked on a semiconductor. A rebuilt layer's shift of levels depends on the structure that its search ended in, which all the methods share. In 76 such layers a second search moved it by a mean 22% (0.24 eV) in r²SCAN+rVV10, and by up to 2 eV, with a change of sign. It moved 78 plain overlayers' shifts by a mean 4%, and seven of those by 0.05 to 0.5 eV."], "members": [{"member": "Ge(110), with one H on each top Ge atom, at 2.9 per nm²", "r²SCAN+rVV10": 0.68, "RPBE": 0.66, "rev-vdW-DF2": 0.66, "HSE06": 0.7}, {"member": "Si(110), with one H on each top Si atom, at 3.2 per nm²", "r²SCAN+rVV10": 0.39, "RPBE": 0.38, "rev-vdW-DF2": 0.39, "HSE06": 0.42}], "agreement": {"margin": 0.03, "all methods": {"on_each_member's_sign": {"agree": 2, "disagree": 0}, "on_each_pair's_order": {"agree": 1, "disagree": 0}}, "RPBE against r²SCAN+rVV10": {"on_each_member's_sign": {"agree": 2, "disagree": 0}, "on_each_pair's_order": {"agree": 1, "disagree": 0}, "mean_difference": -0.015, "mean_absolute_difference_as_percent_of_the_mean_size": 2.8, "mean_absolute_difference_in_changes_between_members_as_percent_of_their_mean_size": 3.4}, "rev-vdW-DF2 against r²SCAN+rVV10": {"on_each_member's_sign": {"agree": 2, "disagree": 0}, "on_each_pair's_order": {"agree": 1, "disagree": 0}, "mean_difference": -0.01, "mean_absolute_difference_as_percent_of_the_mean_size": 1.9, "mean_absolute_difference_in_changes_between_members_as_percent_of_their_mean_size": 6.9}, "HSE06 against r²SCAN+rVV10": {"on_each_member's_sign": {"agree": 2, "disagree": 0}, "on_each_pair's_order": {"agree": 1, "disagree": 0}, "mean_difference": 0.025, "mean_absolute_difference_as_percent_of_the_mean_size": 4.7, "mean_absolute_difference_in_changes_between_members_as_percent_of_their_mean_size": 3.4}}}]}